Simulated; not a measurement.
{"formula": "MgAl6O10", "space_group": "Cm", "property": "dielectric response", "method": {"name": "r²SCAN perturbation theory, at 0 K", "program": "dft", "known_error": "In our tests against measurements, in r²SCAN, electronic permittivities of main-group and closed-shell compounds were typically 4% too high (65 crystals), and static ones under 20 were 4% off (85, mostly measured at room temperature)."}, "notes": ["The indices and the reflectance, at normal incidence, hold well below the gap and above the vibrations, and the polarisability is by Clausius and Mossotti's relation. A single permittivity is a mean over directions, and the single index and the reflectance follow from the mean electronic permittivity. The principal indices are listed lowest first, and the birefringence is their spread.", "Tensors have x along a and y in the plane of a and b, and a Born tensor is that of the atom at its site's listed position, with a row for each direction of the field. An element's sites are numbered in the structure's order.", "The listed frequencies are harmonic, at Γ and transverse, with each degenerate set given once. Stability away from Γ wasn't calculated.", "The static permittivity is for a cell that keeps its shape, so it leaves out any part from a piezoelectric strain.", "The remaining notes are on the crystal's structure and ground state.", "The gap in r²SCAN is typically 20 to 30% too narrow, by our tests."], "caution": "The crystal's structure or ground state is in some doubt; see the notes after the results.", "structure": {"cell": {"a": 9.772, "b": 5.668, "c": 23.122, "beta": 98.43}, "sites": [["Mg", "2a", 0.0014, 0, 0], ["Mg", "2a", 0.0565, 0, 0.1552], ["Mg", "2a", 0.4064, 0, 0.2056], ["Mg", "2a", 0.6505, 0, 0.9487], ["Al", "2a", 0.1205, 0, 0.8731], ["Al", "2a", 0.1471, 0, 0.3892], ["Al", "2a", 0.1929, 0, 0.6063], ["Al", "2a", 0.2476, 0, 0.7504], ["Al", "2a", 0.3262, 0, 0.9753], ["Al", "2a", 0.4649, 0, 0.3614], ["Al", "2a", 0.5103, 0, 0.578], ["Al", "2a", 0.5286, 0, 0.0781], ["Al", "2a", 0.6003, 0, 0.8072], ["Al", "2a", 0.7314, 0, 0.1799], ["Al", "2a", 0.7262, 0, 0.6832], ["Al", "2a", 0.8044, 0, 0.4115], ["Al", "2a", 0.8566, 0, 0.5557], ["Al", "2a", 0.9334, 0, 0.2834], ["Al", "4b", 0.0799, 0.2503, 0.484], ["Al", "4b", 0.1841, 0.2521, 0.283], ["Al", "4b", 0.2792, 0.2495, 0.0781], ["Al", "4b", 0.3751, 0.2547, 0.8732], ["Al", "4b", 0.4724, 0.2554, 0.6842], ["O", "2a", 0.0705, 0, 0.7211], ["O", "2a", 0.088, 0, 0.2428], ["O", "2a", 0.1643, 0, 0.5293], ["O", "2a", 0.196, 0, 0.0321], ["O", "2a", 0.2768, 0, 0.3326], ["O", "2a", 0.2748, 0, 0.8282], ["O", "2a", 0.3776, 0, 0.1225], ["O", "2a", 0.3814, 0, 0.6306], ["O", "2a", 0.4546, 0, 0.924], ["O", "2a", 0.494, 0, 0.4364], ["O", "2a", 0.5704, 0, 0.7256], ["O", "2a", 0.6024, 0, 0.2367], ["O", "2a", 0.6694, 0, 0.5311], ["O", "2a", 0.6815, 0, 0.0366], ["O", "2a", 0.7765, 0, 0.8329], ["O", "2a", 0.7836, 0, 0.3305], ["O", "2a", 0.8623, 0, 0.1289], ["O", "2a", 0.8739, 0, 0.6348], ["O", "2a", 0.972, 0, 0.9168], ["O", "2a", 0.9913, 0, 0.4322], ["O", "4b", 0.026, 0.2492, 0.8327], ["O", "4b", 0.0377, 0.2356, 0.3307], ["O", "4b", 0.1152, 0.2722, 0.6317], ["O", "4b", 0.1391, 0.2776, 0.1289], ["O", "4b", 0.2163, 0.2502, 0.4307], ["O", "4b", 0.2349, 0.219, 0.9241], ["O", "4b", 0.3254, 0.2776, 0.2368], ["O", "4b", 0.3197, 0.2502, 0.7209], ["O", "4b", 0.4214, 0.2247, 0.032], ["O", "4b", 0.4408, 0.2498, 0.5326]], "relaxed_in": "r²SCAN", "starting_structure": "a calculated one from the Materials Project"}, "values": {"static_permittivity": 8.36, "electronic_permittivity": 2.95, "ionic_permittivity": 5.41, "refractive_index": 1.72, "principal_refractive_indices": [1.717, 1.719, 1.72], "birefringence": 0.004, "reflectance_below_the_gap": 0.07, "electronic_polarisability_Å3_per_formula_unit": 14.9, "static_permittivity_tensor": [[8.36, 0, 0.02], [0, 8.28, 0], [0.02, 0, 8.44]], "electronic_permittivity_tensor": [[2.95, 0, 0], [0, 2.96, 0], [0, 0, 2.95]], "born_charges_e": [{"site": "Mg1", "mean": 2.05, "tensor": [[2.04, 0, 0], [0, 2.04, 0], [0, 0, 2.05]]}, {"site": "Mg2", "mean": 2.03, "tensor": [[2.01, 0, 0], [0, 2.01, 0], [0, 0, 2.08]]}, {"site": "Mg3", "mean": 2.05, "tensor": [[2.04, 0, 0], [0, 2.03, 0], [0, 0, 2.08]]}, {"site": "Mg4", "mean": 2.04, "tensor": [[1.98, 0, 0], [0, 1.98, 0], [0, 0, 2.17]]}, {"site": "Al1", "mean": 2.89, "tensor": [[3.11, 0, 0.1], [0, 2.95, 0], [0.13, 0, 2.62]]}, {"site": "Al2", "mean": 2.92, "tensor": [[2.77, 0, -0.09], [0, 3.06, 0], [-0.1, 0, 2.92]]}, {"site": "Al3", "mean": 2.88, "tensor": [[2.92, 0, 0.15], [0, 2.85, 0], [0.09, 0, 2.86]]}, {"site": "Al4", "mean": 2.8, "tensor": [[2.67, 0, 0], [0, 2.67, 0], [0.01, 0, 3.08]]}, {"site": "Al5", "mean": 2.81, "tensor": [[2.52, 0, 0], [0, 2.52, 0], [0, 0, 3.39]]}, {"site": "Al6", "mean": 2.84, "tensor": [[2.96, 0, 0.14], [0, 2.88, 0], [0.09, 0, 2.67]]}, {"site": "Al7", "mean": 2.93, "tensor": [[2.77, 0, -0.08], [0, 3.09, 0], [-0.1, 0, 2.93]]}, {"site": "Al8", "mean": 2.8, "tensor": [[3.23, 0, 0.25], [0, 2.52, 0], [0.26, 0, 2.65]]}, {"site": "Al9", "mean": 2.74, "tensor": [[2.61, 0, 0], [0, 2.62, 0], [0.01, 0, 2.99]]}, {"site": "Al10", "mean": 2.8, "tensor": [[2.5, 0, -0.01], [0, 2.51, 0], [0, 0, 3.38]]}, {"site": "Al11", "mean": 2.93, "tensor": [[3.07, 0, 0.01], [0, 3.07, 0], [0.01, 0, 2.66]]}, {"site": "Al12", "mean": 2.81, "tensor": [[3.02, 0, 0.02], [0, 2.67, 0], [0.06, 0, 2.74]]}, {"site": "Al13", "mean": 2.79, "tensor": [[3.01, 0, 0], [0, 2.66, 0], [0.04, 0, 2.69]]}, {"site": "Al14", "mean": 2.84, "tensor": [[3.18, 0, 0.17], [0, 2.69, 0], [0.18, 0, 2.66]]}, {"site": "Al15", "mean": 2.94, "tensor": [[2.67, 0.07, -0.16], [0.07, 3.07, -0.1], [-0.17, -0.12, 3.1]]}, {"site": "Al16", "mean": 2.83, "tensor": [[2.77, 0.21, -0.11], [0.2, 3.04, -0.15], [-0.1, -0.14, 2.68]]}, {"site": "Al17", "mean": 2.8, "tensor": [[2.69, -0.31, -0.13], [-0.31, 3.06, 0.22], [-0.13, 0.23, 2.65]]}, {"site": "Al18", "mean": 2.89, "tensor": [[2.98, 0.07, -0.05], [0.07, 3.07, -0.09], [-0.07, -0.11, 2.62]]}, {"site": "Al19", "mean": 2.92, "tensor": [[3.03, 0.01, -0.02], [0.02, 3.05, 0], [-0.01, 0, 2.67]]}, {"site": "O1", "mean": -1.87, "tensor": [[-1.99, 0, -0.36], [0, -1.94, 0], [-0.39, 0, -1.69]]}, {"site": "O2", "mean": -1.91, "tensor": [[-1.91, 0, 0], [0, -1.92, 0], [0.01, 0, -1.89]]}, {"site": "O3", "mean": -1.86, "tensor": [[-1.49, 0, -0.22], [0, -1.95, 0], [-0.2, 0, -2.15]]}, {"site": "O4", "mean": -1.91, "tensor": [[-1.89, 0, 0.01], [0, -1.9, 0], [0, 0, -1.93]]}, {"site": "O5", "mean": -1.98, "tensor": [[-2.23, 0, -0.14], [0, -1.9, 0], [-0.13, 0, -1.82]]}, {"site": "O6", "mean": -1.99, "tensor": [[-1.83, 0, 0], [0, -1.83, 0], [0, 0, -2.29]]}, {"site": "O7", "mean": -1.92, "tensor": [[-1.92, 0, 0], [0, -1.92, 0], [0, 0, -1.91]]}, {"site": "O8", "mean": -1.98, "tensor": [[-2.24, 0, -0.07], [0, -1.86, 0], [-0.09, 0, -1.84]]}, {"site": "O9", "mean": -1.91, "tensor": [[-1.89, 0, 0.06], [0, -1.87, 0], [0.01, 0, -1.96]]}, {"site": "O10", "mean": -1.85, "tensor": [[-1.51, 0, -0.25], [0, -1.97, 0], [-0.22, 0, -2.09]]}, {"site": "O11", "mean": -1.99, "tensor": [[-1.83, 0, 0], [0, -1.84, 0], [0.01, 0, -2.29]]}, {"site": "O12", "mean": -1.9, "tensor": [[-1.89, 0, 0.04], [0, -1.87, 0], [0, 0, -1.95]]}, {"site": "O13", "mean": -1.99, "tensor": [[-2.22, 0, -0.13], [0, -1.86, 0], [-0.09, 0, -1.88]]}, {"site": "O14", "mean": -1.9, "tensor": [[-1.89, 0, 0], [0, -1.89, 0], [0, 0, -1.93]]}, {"site": "O15", "mean": -1.87, "tensor": [[-1.96, 0, -0.39], [0, -1.98, 0], [-0.37, 0, -1.67]]}, {"site": "O16", "mean": -1.96, "tensor": [[-1.84, 0, 0.05], [0, -1.82, 0], [0.03, 0, -2.23]]}, {"site": "O17", "mean": -1.91, "tensor": [[-1.88, 0, -0.02], [0, -1.91, 0], [0, 0, -1.94]]}, {"site": "O18", "mean": -1.97, "tensor": [[-1.89, 0, 0.05], [0, -1.87, 0], [0.04, 0, -2.15]]}, {"site": "O19", "mean": -1.92, "tensor": [[-1.97, 0, 0], [0, -1.97, 0], [0, 0, -1.82]]}, {"site": "O20", "mean": -1.99, "tensor": [[-2.21, 0, -0.12], [0, -1.85, 0], [-0.07, 0, -1.9]]}, {"site": "O21", "mean": -1.88, "tensor": [[-1.98, 0.01, 0.2], [0.01, -1.97, 0.34], [0.18, 0.32, -1.68]]}, {"site": "O22", "mean": -1.97, "tensor": [[-1.95, 0.12, 0.06], [0.13, -2.11, -0.17], [0.04, -0.12, -1.85]]}, {"site": "O23", "mean": -1.97, "tensor": [[-1.91, 0.14, 0.01], [0.15, -2.11, -0.1], [0.01, -0.09, -1.89]]}, {"site": "O24", "mean": -1.91, "tensor": [[-1.9, 0.02, 0.01], [0.01, -1.89, 0.02], [0, 0, -1.94]]}, {"site": "O25", "mean": -1.87, "tensor": [[-1.88, -0.33, 0.23], [-0.29, -1.99, -0.12], [0.23, -0.13, -1.73]]}, {"site": "O26", "mean": -1.91, "tensor": [[-1.88, 0.01, -0.03], [0.01, -1.89, 0.05], [-0.01, 0.01, -1.96]]}, {"site": "O27", "mean": -1.91, "tensor": [[-1.88, 0.01, -0.01], [0.01, -1.89, 0.03], [0, -0.01, -1.95]]}, {"site": "O28", "mean": -1.88, "tensor": [[-1.96, -0.02, 0.18], [-0.02, -1.98, 0.32], [0.19, 0.35, -1.68]]}, {"site": "O29", "mean": -1.91, "tensor": [[-1.9, 0, 0], [0, -1.9, -0.01], [0, 0, -1.93]]}, {"site": "O30", "mean": -1.87, "tensor": [[-1.87, 0.33, 0.22], [0.3, -1.99, 0.12], [0.23, 0.13, -1.75]]}], "infrared_active_frequencies_cm-1": [70, 71, 73, 75, 124, 126, 145, 147, 148, 152, 199, 203, 229, 229, 237, 240, 241, 251, 251, 253, 257, 258, 263, 269, 274, 275, 277, 280, 282, 288, 292, 294, 298, 303, 304, 306, 306, 307, 310, 311, 312, 316, 319, 320, 320, 324, 325, 328, 329, 330, 335, 337, 337, 338, 342, 344, 351, 355, 357, 359, 361, 363, 364, 367, 371, 374, 379, 381, 385, 386, 388, 391, 391, 397, 398, 401, 411, 412, 414, 415, 420, 420, 423, 424, 427, 434, 436, 440, 445, 446, 456, 460, 460, 468, 477, 479, 483, 484, 486, 488, 490, 490, 497, 499, 500, 505, 507, 507, 509, 510, 515, 517, 518, 519, 522, 522, 535, 535, 540, 542, 545, 551, 552, 554, 560, 565, 566, 569, 570, 576, 577, 579, 583, 586, 589, 590, 590, 593, 597, 597, 599, 600, 605, 609, 614, 617, 617, 621, 623, 623, 628, 630, 636, 637, 642, 642, 643, 646, 646, 649, 653, 660, 664, 667, 668, 677, 677, 680, 682, 686, 689, 691, 691, 692, 692, 699, 700, 711, 731, 745, 751, 754, 763, 776, 780, 780, 787, 792, 796, 805, 806, 808, 822, 822, 825, 843, 845, 877, 890, 899, 923], "permittivity_that_each_adds": [0.0, 0.0, 0.0, 0.0, 0.0, 0.0, 0.0, 0.0, 0.02, 0.0, 0.0, 0.0, 0.01, 0.0, 0.03, 0.0, 0.01, 0.0, 0.01, 0.0, 0.0, 0.0, 0.0, 0.02, 0.0, 0.0, 0.03, 0.0, 0.0, 0.01, 0.02, 0.13, 0.03, 0.02, 0.0, 0.01, 0.01, 0.01, 0.04, 0.02, 0.0, 0.0, 0.0, 0.0, 0.05, 0.03, 0.02, 0.04, 0.0, 0.05, 0.0, 0.0, 0.0, 0.0, 0.0, 0.01, 0.0, 0.03, 0.0, 0.01, 0.03, 0.0, 0.02, 0.01, 0.01, 0.01, 0.06, 0.05, 0.0, 0.02, 0.06, 0.01, 0.0, 0.0, 0.05, 0.03, 0.14, 0.07, 0.1, 0.01, 0.04, 0.0, 0.18, 0.0, 0.22, 0.07, 0.05, 0.02, 0.03, 0.0, 0.02, 0.09, 0.03, 0.0, 0.08, 0.04, 0.03, 0.0, 0.01, 0.16, 0.01, 0.22, 0.04, 0.01, 0.02, 0.06, 0.35, 0.06, 0.28, 0.4, 0.3, 0.0, 0.0, 0.01, 0.08, 0.02, 0.02, 0.01, 0.01, 0.0, 0.02, 0.04, 0.01, 0.03, 0.02, 0.0, 0.02, 0.01, 0.0, 0.02, 0.0, 0.01, 0.0, 0.01, 0.02, 0.0, 0.0, 0.01, 0.01, 0.0, 0.0, 0.04, 0.01, 0.02, 0.01, 0.01, 0.0, 0.02, 0.0, 0.01, 0.01, 0.01, 0.01, 0.01, 0.01, 0.01, 0.01, 0.02, 0.03, 0.01, 0.01, 0.01, 0.0, 0.07, 0.01, 0.0, 0.01, 0.0, 0.01, 0.0, 0.01, 0.01, 0.01, 0.01, 0.0, 0.07, 0.07, 0.0, 0.08, 0.0, 0.01, 0.03, 0.0, 0.0, 0.02, 0.02, 0.0, 0.0, 0.0, 0.0, 0.03, 0.0, 0.02, 0.02, 0.0, 0.0, 0.0, 0.0, 0.0, 0.01, 0.0], "other_optical_frequencies_cm-1": [], "highest_polar_longitudinal_frequency_cm-1": 925}, "measured": ["Measured on MgAl6O10 (spinel, Fd-3m): refractive index 1.7266 (at 589 nm, synthetic, MgO.3Al2O3).", "Measured on MgAl6O10 (spinel, Fd-3m): refractive index 1.7266 (at 589 nm, synthetic).", "Measured on Mg0.4Al2.4O4 (alloy, spinel, Fd-3m): static permittivity 7.5 (ceramic, at microwave frequency).", "Measured on Mg0.4Al2.4O4 (alloy, spinel, Fd-3m): static permittivity 7.5 (ceramic, microwave frequency)."], "ground_state": {"method": "r²SCAN", "program": "dft", "energy_above_hull_meV_per_atom": 38, "magnetic_order": "none"}, "notes_on_the_results": {"notes": ["Of the 5.41 that the ions add to the mean permittivity, 0.40 comes from the vibration at 510 cm⁻¹ (kinetic energy 55% O and 41% Al). The lowest vibration that adds 0.1 or more is at 294 cm⁻¹ (51% Mg, 25% O and 24% Al), and adds 0.13. The polar vibrations' mean frequency, weighted by what each adds and taken over inverse squares, is 451 cm⁻¹. That leaves out those under 251 cm⁻¹, which together add only 0.10.", "The lowest optical vibration's kinetic energy is 47% Al and 46% O, and the highest one's 66% O and 34% Al.", "The remaining notes are on the crystal's structure and ground state.", "Learned potentials relaxed some other structures of this formula and put them higher, and DFT didn't calculate them, so one may still be lower."]}, "run_times": {"this_property": ["r²SCAN DFPT Γ-point phonons, permittivity and Born charges with their ground state (68 atoms, 16 k-points, further k-points of its own for the field's response): 18 min on 16 vCPUs (Intel Xeon)."]}}